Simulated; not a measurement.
{"material": "amorphous Ge₃₁Sb₁₈Te₃₄Se₁₇", "family": "selector and phase-change alloys", "design": {"base": "Te", "second": "Sb", "second_percent": 18, "third": "Se", "third_percent": 17, "fourth": "Ge", "fourth_percent": 31}, "nominal_atomic_percent": {"Ge": 31.0, "Sb": 18.0, "Se": 17.0, "Te": 34.0}, "method": "One cell of this glass, which learned potentials quenched from the melt and DFT then relaxed. One cell's values scatter about the glass's. The melts were cooled under a load, which was chosen to bring six trial glasses near their measured densities. So fast a quench leaves more disorder than a real glass has, and the composition may really crystallise or unmix. VASP then calculated the cells in r²SCAN+rVV10 at one k-point, without spin. A cell counts as relaxed if no force is over 0.15 eV/Å. A learned potential proposes how the ions follow a strain or a field, and directions in which it slides are pinned. That can leave one cell's modulus a fifth too high. The moduli are Voigt's averages, an upper bound. Neighbours are counted within 0.4 Å of the sum of their covalent radii but not across four-membered rings, and their means are over the atoms. The mean bond length averages each kind of bond's median. The formation energy is from the elements' crystals and molecules, whose runs had their own cutoff and k-meshes, with no correction. The electrons' responses are plain r²SCAN's. The spectrum is of independent electrons on a finer mesh, with the empty bands raised by HSE06's shift. Tauc's line is fitted where α is 100,000 to 400,000 per cm. The index is at 1550 nm, from that spectrum alone. The index leaves out the defects' absorption, below the Tauc gap or under 0.25 eV in r²SCAN. A nearly gapless cell's index can be a fifth from the others'.", "check_against_measurements": {"summary": "Against measurements on chalcogenide films and glasses, this method's mean error, and its root-mean-square error in a change, were: density 3% low and 4% (32 cases, and 1 with no value); Young's modulus 14% low and 20% (32 cases); index 7% high and 11% (18 cases); dielectric constant κ 4% high and 24% (8 cases, and 2 with no value); Tauc gap 22% low and 29% (27 cases). Over amorphous materials of all sorts, they were 1% high and 2% for 50 bond lengths, and 1% high and 13% for 53 coordination numbers. Between like materials the Tauc gap did no better than predicting no change. There were too few cases to judge dielectric constant κ. No formation energy or thermal conductivity was compared.", "properties": {"density": {"bar": "met", "least_change_taken_as_resolved": "10%"}, "Young's modulus": {"bar": "missed, with an error in a change of 20%, against a bar of 13% and 44% for predicting no change", "least_change_taken_as_resolved": "22%"}, "refractive index": {"bar": "missed, with an error in a change of 11%, against a bar of 3.5% and 22% for predicting no change", "least_change_taken_as_resolved": "13%"}, "mean bond length": {"bar": "missed, with an error in a change of 2.7% among films, against a bar of 2% and 22% for predicting no change", "least_change_taken_as_resolved": "4%"}, "mean coordination number": {"bar": "missed, with an error in a change of 13% (15% among films), against a bar of 10% and 69% for predicting no change", "least_change_taken_as_resolved": "17%"}}, "failed": {"Tauc gap, between like materials": "an error in a change of 29%, against a bar of 9% and 24% for predicting no change"}}, "atoms_in_the_cell": {"Ge": 31, "Sb": 18, "Se": 17, "Te": 34}, "density_g_per_cm3": 5.378, "youngs_modulus_gpa": 22.892, "mean_coordination": 2.86, "mean_bond_length_angstrom": 2.702, "formation_energy_ev_per_atom": -0.01, "bulk_modulus_gpa": 18.085, "shear_modulus_gpa": 8.88, "failures": [], "structure_from_the_learned_potential": {"cubic_cell_side_angstrom": 14.561, "positions_angstrom": {"Ge": [[0.645, 0.251, 2.409], [6.307, 3.071, 4.376], [6.964, 14.449, 9.947], [14.202, 11.017, 9.584], [8.738, 9.39, 12.162], [3.731, 7.144, 4.833], [7.688, 2.683, 13.109], [6.878, 4.817, 9.66], [6.345, 4.067, 7.071], [6.821, 9.753, 5.876], [3.499, 10.949, 10.134], [1.66, 5.171, 12.609], [5.033, 8.176, 11.902], [7.109, 12.076, 1.652], [1.274, 9.0, 12.051], [12.291, 9.777, 2.563], [0.96, 5.967, 9.359], [13.715, 2.268, 8.22], [12.616, 10.83, 6.518], [12.956, 1.365, 2.716], [1.829, 14.176, 8.535], [3.165, 13.686, 2.948], [3.826, 0.978, 6.024], [5.671, 8.812, 1.501], [8.017, 0.274, 13.619], [5.742, 13.884, 13.508], [4.356, 10.348, 3.046], [0.298, 2.188, 10.343], [4.4, 7.764, 8.6], [13.67, 12.95, 3.16], [8.393, 5.751, 11.536]], "Sb": [[9.732, 6.889, 1.987], [14.509, 11.577, 14.106], [1.25, 4.126, 5.356], [8.729, 14.359, 1.593], [10.616, 5.249, 7.045], [13.475, 5.954, 2.152], [9.806, 11.041, 9.611], [6.596, 4.116, 0.445], [6.406, 1.664, 1.983], [4.061, 3.467, 13.882], [2.892, 4.927, 1.524], [12.379, 8.284, 13.459], [10.428, 2.656, 5.721], [10.345, 8.576, 8.077], [9.099, 12.63, 7.28], [9.965, 3.531, 9.298], [12.507, 0.431, 13.214], [4.054, 0.729, 0.534]], "Se": [[4.832, 6.079, 10.43], [9.618, 4.005, 12.689], [12.445, 12.14, 1.246], [2.347, 11.268, 12.315], [7.711, 9.878, 2.51], [5.916, 11.591, 14.204], [2.235, 8.71, 9.712], [0.839, 14.467, 10.69], [1.821, 11.807, 8.269], [5.513, 12.434, 3.472], [14.254, 6.155, 11.461], [11.469, 5.584, 0.519], [4.029, 0.438, 8.439], [5.01, 13.665, 11.297], [2.826, 13.372, 5.336], [12.598, 12.472, 8.235], [7.385, 10.101, 10.205]], "Te": [[2.377, 3.678, 10.082], [13.108, 2.952, 12.085], [3.043, 7.515, 13.622], [10.112, 10.487, 5.586], [3.125, 2.921, 3.515], [2.127, 11.328, 2.11], [11.45, 1.176, 8.703], [13.595, 4.801, 7.675], [0.479, 0.78, 6.556], [14.34, 8.652, 1.027], [8.226, 2.031, 7.522], [13.387, 8.788, 7.987], [5.55, 6.576, 3.068], [9.197, 13.974, 11.518], [1.174, 6.819, 4.316], [0.397, 4.113, 0.424], [7.179, 7.333, 13.358], [6.454, 0.567, 5.308], [6.381, 11.985, 7.278], [11.286, 1.892, 0.727], [12.371, 10.979, 12.305], [6.181, 2.534, 10.938], [11.74, 14.252, 4.369], [10.272, 9.298, 0.523], [13.11, 3.604, 4.094], [3.978, 9.635, 5.647], [10.383, 7.393, 10.92], [7.369, 8.004, 8.039], [0.612, 14.529, 14.309], [14.415, 10.855, 4.598], [3.746, 5.643, 6.951], [7.915, 6.003, 6.014], [8.945, 3.557, 3.501], [11.482, 7.339, 4.148]]}}, "structure_relaxed_by_dft": {"cubic_cell_side_angstrom": 14.621, "positions_angstrom": {"Ge": [[0.554, 0.296, 2.411], [6.575, 2.763, 4.463], [6.943, 14.537, 9.954], [14.363, 10.942, 9.571], [8.779, 9.22, 12.217], [3.731, 7.241, 4.818], [7.677, 2.635, 13.122], [6.825, 4.876, 9.665], [6.331, 3.998, 7.137], [6.814, 9.747, 5.881], [3.632, 10.987, 10.316], [1.512, 5.121, 12.629], [5.062, 8.208, 12.063], [7.199, 12.174, 1.668], [1.313, 9.043, 12.182], [12.244, 9.903, 2.638], [0.871, 6.123, 9.379], [13.87, 2.179, 8.155], [12.601, 10.975, 6.602], [12.928, 1.429, 2.718], [2.003, 14.26, 8.549], [3.043, 13.914, 3.003], [4.19, 0.895, 5.975], [5.773, 8.903, 1.462], [8.062, 0.231, 13.623], [5.779, 13.904, 13.537], [4.353, 10.478, 2.924], [0.399, 2.236, 10.289], [4.407, 7.905, 8.673], [13.627, 13.055, 3.135], [8.44, 5.686, 11.521]], "Sb": [[9.635, 7.097, 2.055], [14.579, 11.623, 14.2], [1.333, 4.138, 5.361], [8.775, 14.499, 1.578], [10.747, 5.234, 6.936], [13.367, 6.01, 2.261], [9.755, 10.896, 9.78], [6.584, 4.007, 0.471], [6.348, 1.565, 1.984], [4.011, 3.412, 13.939], [2.812, 4.927, 1.523], [12.376, 8.299, 13.606], [10.468, 2.597, 5.754], [10.308, 8.544, 8.085], [8.953, 12.658, 7.598], [10.261, 3.679, 9.338], [12.534, 0.497, 13.148], [4.014, 0.691, 0.468]], "Se": [[4.829, 6.192, 10.492], [9.631, 3.925, 12.709], [12.452, 12.236, 1.205], [2.448, 11.257, 12.495], [7.748, 9.992, 2.613], [6.068, 11.619, 14.244], [2.269, 8.752, 9.823], [1.036, 14.601, 10.712], [2.032, 11.878, 8.41], [5.518, 12.569, 3.379], [14.259, 6.271, 11.512], [11.367, 5.735, 0.571], [4.19, 0.516, 8.444], [5.006, 13.724, 11.334], [3.038, 13.385, 5.388], [12.739, 12.54, 8.374], [7.344, 9.983, 10.338]], "Te": [[2.394, 3.861, 9.991], [13.282, 3.009, 12.069], [3.014, 7.409, 13.68], [10.045, 10.716, 5.719], [3.127, 2.914, 3.504], [2.109, 11.522, 2.101], [11.543, 1.221, 8.733], [13.692, 4.736, 7.664], [0.615, 0.665, 6.514], [14.32, 8.745, 1.109], [8.32, 2.163, 7.735], [13.429, 8.842, 7.886], [5.52, 6.675, 3.02], [9.175, 13.984, 11.476], [1.189, 6.809, 4.225], [0.241, 4.253, 0.496], [7.199, 7.154, 13.429], [6.91, 0.325, 5.477], [6.277, 11.853, 7.409], [11.355, 1.96, 0.622], [12.57, 10.933, 12.279], [6.139, 2.548, 10.968], [11.716, 14.356, 4.384], [10.265, 9.454, 0.533], [13.102, 3.594, 4.196], [3.949, 9.753, 5.516], [10.468, 7.277, 10.876], [7.406, 7.871, 7.984], [0.541, 0.032, 14.359], [14.387, 11.008, 4.64], [3.715, 5.816, 7.004], [7.942, 5.878, 5.984], [9.04, 3.55, 3.491], [11.315, 7.553, 4.24]]}}, "run_times": ["melt and quench on a learned NEP in LAMMPS, and an anneal on PET-MAD-S 1.6, 6 runs (100 atoms): 738 to 1,165 s each on 4 vCPUs (AMD EPYC, Intel Xeon).", "r²SCAN+rVV10 relaxation in VASP, 6 runs (100 atoms): 452 to 1,591 s each on 16 vCPUs (AMD EPYC, Intel Xeon).", "r²SCAN response to a field in VASP, with no result, 3 runs: 104 to 147 s each on 16 vCPUs (AMD EPYC).", "r²SCAN+rVV10 elastic constants in VASP, 6 runs (100 atoms): 628 to 1,527 s each on 16 vCPUs (AMD EPYC, Intel Xeon).", "HSE06 levels in VASP, 4 runs (100 atoms): 165 to 203 s each on 16 vCPUs (AMD EPYC).", "r²SCAN optical spectrum in VASP, 4 runs (100 atoms): 662 to 815 s each on 16 vCPUs (AMD EPYC).", "r²SCAN response to a field in VASP (100 atoms): 2,242 s on 16 vCPUs (AMD EPYC).", "r²SCAN+rVV10 force constants in VASP (100 atoms): 575 s on 16 vCPUs (AMD EPYC)."]}